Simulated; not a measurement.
{"formula": "TiP4O12", "space_group": "C2/c", "property": "effective masses", "method": {"name": "r²SCAN without spin–orbit coupling or phonons, as the bare bands' conductivity masses, averaged over each edge's carriers at 300 K", "program": "The DFT code and BoltzTraP2 26.3.1"}, "notes": ["A carrier's mass is the harmonic mean over directions.", "The distance to the next band is the least at one k-point, among the states within 0.1 eV of the edge.", "A density-of-states mass gives the effective density of states at 300 K, and can lie under the conductivity mass where a band isn't parabolic.", "Values are capped at 50 mₑ. A heavier mass is only rough, and the interpolation's noise can make it far too light.", "Coordinates of k are in the reciprocal axes of the conventional cell.", "The remaining notes are on the crystal's structure and ground state.", "The gap in r²SCAN is typically 20 to 30% too narrow, by our tests."], "caution": "Some of these results are doubtful; see the notes after them.", "values": {"electron_mass_mₑ": 16, "electron_masses_by_direction_mₑ": {"along c": 5.7, "normal to the bc plane": "over 50", "along b": "over 50"}, "electron_density_of_states_mass_mₑ": 15, "effective_density_of_conduction_states_at_300_K_per_cm3": 1.4e+21, "conduction_bottom_at": "near k = (0, 0.64, 0)", "distance_to_the_next_conduction_band_eV": 0.0, "hole_mass_mₑ": 41, "hole_masses_by_direction_mₑ": {"at 9° from c": 23, "along b": 48, "at 9° from the normal to the bc plane": "over 50"}, "hole_density_of_states_mass_mₑ": 19, "effective_density_of_valence_states_at_300_K_per_cm3": 2.1e+21, "valence_top_at": "zone-boundary point k = (0, 1, 0)", "distance_to_the_next_valence_band_eV": 0.0}, "structure": {"cell": {"a": 8.074, "b": 11.381, "c": 9.364, "beta": 94.24}, "sites": [["Ti", "4e", 0, 0.1165, 0.25], ["P", "8f", 0.046, 0.3277, 0.0349], ["P", "8f", 0.2428, 0.0318, 0.532], ["O", "8f", 0.0046, 0.2877, 0.6084], ["O", "8f", 0.103, 0.2404, 0.1518], ["O", "8f", 0.0976, 0.4066, 0.3963], ["O", "8f", 0.1374, -0.0018, 0.6507], ["O", "8f", 0.1612, 0.1071, 0.415], ["O", "8f", 0.1972, 0.4195, 0.0472]], "relaxed_in": "r²SCAN", "starting_structure": "a calculated one from the Materials Project"}, "ground_state": {"method": "r²SCAN", "program": "dft", "energy_above_hull_meV_per_atom": 39, "magnetic_order": "none"}, "notes_on_the_results": {"notes": ["The conduction band comes within 0.02 eV of its bottom at the zone-boundary point k = (0, 1, 0) too.", "Electrons, whose edge lies at a point near k = (0, 0.64, 0): 5.68 mₑ along c, 120 normal to the bc plane and 150 along b, with a harmonic mean of 15.7. Their band comes within 0.02 eV of that edge at the zone-boundary point k = (0, 1, 0), where the gap counts as direct. Their density-of-states mass, with all bands and valleys, is 14.7 mₑ. At the edge's own wavevector, the next band lies 0.11 eV higher. Among the states within 0.1 eV of the edge, that vertical distance falls to zero.", "Holes, whose edge lies at the zone-boundary point k = (0, 1, 0): 23.4 mₑ at 9° from c, 48.0 along b and 97 at 9° from the normal to the bc plane, with a harmonic mean of 40.6. Their density-of-states mass, with all bands and valleys, is 19.4 mₑ. At the edge's own wavevector, the next band lies 0.08 eV lower. Among the states within 0.1 eV of the edge, that vertical distance falls to zero.", "The remaining notes are on the crystal's structure and ground state.", "Another structure of this formula, one from the Materials Project in space group Pbcn, lies 21 meV per atom below the crystal."], "on_the_method": {"known_error": "We have no test on bands as narrow as its electrons' and holes', whose masses depend strongly on the functional, and whose real carriers often hop as small polarons."}}, "run_times": {"this_property": ["r²SCAN single point with band energies, 4 runs (34 atoms, 24 k-points): from 15 s (bands at 44 k-points) to 42 s (bands at 320 k-points) on 16 vCPUs (AMD EPYC), summing to 2.2 min.", "r²SCAN single point with band energies (34 atoms, 24 k-points, bands at 1 k-point): 18 s on 4 vCPUs (AMD EPYC).", "BoltzTraP2, band interpolation and Boltzmann transport (34 atoms, 14 bands, 239 irreducible k-points): 8 s on 4 vCPUs (AMD EPYC).", "Together these used 38 vCPU-minutes."]}}